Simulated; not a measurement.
{"formula": "RhPtIn", "space_group": "P6_3/mmc", "property": "optical response and colour of a metal", "method": {"name": "r²SCAN", "program": "dft", "known_error": "In our tests on 21 metals, its reflectance near 633 nm missed the measured one by 4 percentage points in the median, but by 19 to 28 in copper, TiN and AuAl₂, and in an earlier test by 38 in VN."}, "notes": ["The spectrum is that of independent particles, without local fields or spin–orbit coupling. The free electrons' damping isn't calculated, but taken as 0.1 eV. The transitions between bands are smeared by 0.1 eV, and their lifetimes, which would smooth peaks and dips, are left out.", "A reflectance is a flat surface's at normal incidence, and the colour is that of its mirror reflection in daylight. They and ε are means over polarisations. The film is free-standing and has that mean ε, and the sunlight is AM1.5G. The sphere is far smaller than the wavelength, and a value for a range is a mean over photon energy.", "The lowest plasmon is taken as the first energy at which ε₁ rises through zero with an ε₂ under 2, or under 5 if that zero is sharp. The strongest peak of energy loss can lie far higher. Over 8 eV ε₁ often grazes zero, so the plasmon can be many eV wide, and another zero could have counted. Its energy hasn't been tested against measurement."], "values": {"unscreened_plasma_energy_of_free_electrons_eV": 3.98, "least_unscreened_plasma_energy_over_polarisations_eV": 3.25, "polarisation_of_plasmon_and_onset": "along c", "lowest_plasmon_eV": 11.85, "interband_onset_eV": null, "reflectance_percent": {"450 nm": 52, "550 nm": 55, "633 nm": 60, "650 nm": 59}, "permittivity_at_633_nm": {"ε1": -4.6, "ε2": 22}, "interband_ε2": {"0.5 eV": 56, "0.75 eV": 30, "1 eV": 30, "1.25 eV": 36, "1.5 eV": 29, "2 eV": 21, "3 eV": 9.9, "5 eV": 6.2}, "plasmonic_quality_−ε1/ε2_at_633_nm": 0.21, "colour_CIELAB": {"L*": 80, "a*": 2, "b*": 4, "C*": 5}, "sunlight_absorbed_by_an_opaque_piece_percent": 40, "daylight_through_a_10_nm_film_percent": 26, "width_of_hyperbolic_range_eV": 0.0, "absorption_of_a_small_sphere_in_water_um2_per_um3": {"400 to 700 nm": 19, "700 to 1350 nm": 4.8}, "mean_interband_ε2_from_800_to_2500_nm": 33}, "structure": {"cell": {"a": 4.546, "c": 5.448}, "sites": [["Rh", "2c", "1/3", "2/3", 0.25], ["Pt", "2a", 0, 0, 0], ["In", "2d", "1/3", "2/3", 0.75]], "relaxed_in": "r²SCAN", "starting_structure": "a calculated one from the Alexandria database"}, "ground_state": {"method": "r²SCAN", "program": "dft", "energy_above_hull_meV_per_atom": 105, "magnetic_order": "none"}, "notes_on_the_results": {"notes": ["The free electrons' plasma energy is 3.98 eV (3.2 across c and 5.2 along c). The plasmon is given for light polarised along c, where the crystal conducts best. That polarisation's ε₁ first rises through zero at 3.51 eV, but with an ε₂ of 5.5 that is too damped to count as a plasmon. The lowest zero that is sharp, or has little loss, is the plasmon at 11.85 eV.", "For light polarised along c, the ε₂ of the transitions between bands is already over 1 at 0.3 eV, the lowest energy that is looked at, so no onset is given. A clear window, in which it stays under 1 just above the plasmon, is looked for only where the plasmon lies under 5 eV.", "The absorption of a small sphere of it in water has no strong, clear peak between 0.5 and 5 eV, but rises to 47 μm² per μm³ by 5 eV. The sphere's plasmon needs ε₁ near −3.5 and a small ε₂.", "From 0.72 eV to 1.35 eV, ε₁ is negative for one polarisation and positive for another, and that is the widest of several such stretches. But to count as hyperbolic it has to be larger in size than ε₂ in both, and no such range is 0.05 eV wide. Within that stretch it comes nearest at 1.05 eV, where ε is 12 + 35i across c and −12 + 27i along c."]}, "run_times": {"this_property": ["r²SCAN single point with independent-particle optics (6 atoms, 800 k-points, 99 bands, k·p interpolation between the k-points): 60 s on 4 vCPUs (AMD EPYC)."]}}